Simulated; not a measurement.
{"formula": "ZrF4", "space_group": "P2_1/c", "property": "point defect", "of": {"defect": "Zr vacancy"}, "method": {"name": "r²SCAN supercell at one k-point, searched from several starting structures in PBEsol, corrected for its size, and set against HSE06's band edges", "program": "VASP 6.6.1, with our DFT code for the band edges and the permittivity, and pydefect 0.10.1 for the correction", "known_error": "This sort of defect wasn't checked systematically, but donors' levels deeper than 0.1 eV were 0.4 eV from measured ones on average, and anion vacancies' 0.6 eV; formation energies were 0.5 eV off for Schottky and Frenkel pairs, nearly all in halides, and a like calculation of neutral oxygen vacancies was 0.8 eV off."}, "notes": ["Charges from +4 to −4 were calculated, in a supercell of 80 atoms whose images lie 10.1 Å apart. There, at one mean-value k-point, away from Γ, VASP relaxed 103 defect structures with PBEsol, and then, with r²SCAN, the best at each charge that the defect held. A relaxation stops, often at its first step in the second functional, once it is predicted to gain under 4 meV more in the first or 8 meV in the second, and that gain is counted. One that runs out of steps may have up to 50 meV left. The size correction (after Kumagai and Oba) uses a static permittivity of 8.7 to 12.4 by axis.", "Each charge's spin was chosen at a k-point that splits degenerate levels, and in PBEsol unless another came close there, so a higher one may be the true one. Only the nearest neighbours are listed, so longer bonds may be left out.", "The remaining notes are on the crystal's structure and ground state.", "The measured crystal that matches it was made under high pressure, and may be only metastable at normal pressure.", "The gap of a halide in r²SCAN is typically 25 to 35% too narrow, by our tests."], "caution": "Some of these results are doubtful; see the notes after them.", "structure": {"cell": {"a": 5.589, "b": 5.602, "c": 7.98, "beta": 105.91}, "sites": [["Zr", "4e", 0.2117, 0.1666, 0.1698], ["F", "4e", 0.0053, 0.0399, 0.7086], ["F", "4e", 0.1414, 0.6578, 0.5213], ["F", "4e", 0.3131, 0.2405, 0.4522], ["F", "4e", 0.4827, 0.0423, 0.7348]], "relaxed_in": "r²SCAN", "starting_structure": "a measured one from the Crystallography Open Database"}, "values": {"stable_charges": null, "transition_levels": null, "formation_energy_with_fermi_level_at_valence_band_top_eV": null, "formation_energy_with_fermi_level_in_mid_gap_eV": null}, "ground_state": {"method": "r²SCAN", "program": "our DFT code", "energy_above_hull_meV_per_atom": 0, "magnetic_order": "none"}, "notes_on_the_results": {"notes": ["The band edges are HSE06's, by our DFT code, 7.8 eV apart. Aligned by the mean electrostatic potential, HSE06's valence-band top lies 1.06 eV below r²SCAN's, and its conduction-band bottom 0.49 eV above r²SCAN's, whose gap is 6.29 eV with the supercell's settings. Unless it is said below, a deep level stays put while those edges move, so its depth changes by that edge's shift.", "The defect's levels aren't settled, since at a charge of +2 and −2 a run didn't finish or didn't settle.", "The study goes on without counting those runs of the defect, so none of the numbers below is settled. As the Fermi level rises through the gap, the defect's charge goes from +4 to +3, then +1, then 0, then −1, then −2, then −3, then −4. (+4/+3) lies 0.45 eV above the valence-band top and 7.39 eV below the conduction-band bottom. (+3/+1) lies 1.13 eV above the valence-band top and 6.71 eV below the conduction-band bottom. It takes more than one electron at once (negative U), and there the charge +2 lies 0.37 eV higher. (+1/0) lies 2.01 eV above the valence-band top and 5.84 eV below the conduction-band bottom. (0/−1) lies 2.15 eV above the valence-band top and 5.69 eV below the conduction-band bottom. (−1/−2) lies 2.21 eV above the valence-band top and 5.63 eV below the conduction-band bottom. (−2/−3) lies 3.00 eV above the valence-band top and 4.84 eV below the conduction-band bottom. (−3/−4) lies 3.49 eV above the valence-band top and 4.36 eV below the conduction-band bottom.", "At a charge of −4, its 8 nearest F (at first 2.04 to 2.21 Å away) move by 0.1 to 0.3 Å outwards. At a charge of −3, with one unpaired electron and 95% of the atoms' spin on two F, its 8 nearest F (at first 2.04 to 2.21 Å away) move by up to 0.3 Å outwards and 0.1 Å inwards. At a charge of −2, one F atom nearby moves 1.8 Å towards the site, and then has 1 F at 1.45 Å. At a charge of −1, with one unpaired electron and 72% of the atoms' spin on two F, one F atom nearby moves 1.8 Å, and then has 1 F at 1.46 Å. At a charge of 0, with two unpaired electrons and 83% of the atoms' spin on three F, one F atom nearby moves 1.3 Å towards the site, and then has 1 F at 1.46 Å.", "Formation energy, not settled: 3.04 eV with the Fermi level in mid-gap (3.15 eV at the valence-band top and −12.65 eV at the conduction-band bottom), under the conditions of growth that favour the defect most, with a chemical potential, counted from the element at 0 K, of −15.87 eV for Zr, in equilibrium with F₂ gas at 1000 K and 1 bar. Under the conditions that favour it least, it costs 15.87 eV more. Where the energy is below zero, the defect would form until it had moved the Fermi level.", "At a charge of −3 the defect can capture an electron from the conduction-band bottom, which frees 4.36 eV. Its luminescence isn't settled, since its levels aren't, so these numbers are only for information. The atoms then move, by 3.8 amu^½ Å in mass-weighted distance, and give 2.75 eV to phonons, so the emission peaks at 1.61 eV. Of that relaxation, 0.56 eV is the correction for the cell's size, mostly for the ions' polarisation beyond it. The motion and its forces are only those within the cell. By the forces that set off that motion, the phonons' mean energy is 54 meV, and so the Huang–Rhys factor is 51. That makes the band 0.91 eV wide at half its height in the cold, and 1.03 eV at 300 K. The two states' parabolas cross 0.23 eV up, which is the classical barrier to capture without light. Any error in HSE06's gap passes into these energies.", "At a charge of +2, 0 and −2 at least one starting structure didn't settle, or rearranged the whole cell, and is left out. At a charge of −2 or above, the vacancy's holes can bond the anions around it in many ways. So further starting structures brought those anions together, or moved one towards the empty site. The most promising new structures, if any, were also relaxed in r²SCAN, and count where it finds them clearly lower. A still lower one isn't ruled out. The spin isn't settled, since with no unpaired electrons the charge of 0 lies only about 0.02 eV higher than with two."]}, "run_times": {"this_property": ["Our DFT code, r²SCAN single point (20 atoms, 40 k-points): 8 s on 4 vCPUs (AMD EPYC).", "Our DFT code, HSE06 single point with band energies (20 atoms, 24 k-points, bands at 4 k-points): 82 s on 16 vCPUs (AMD EPYC).", "Our DFT code, r²SCAN single point with band energies (20 atoms, 90 k-points, bands at 4 k-points): 16 s on 4 vCPUs (AMD EPYC).", "Our DFT code, r²SCAN DFPT Γ-point phonons, permittivity and Born charges with their ground state (20 atoms, 40 k-points, further k-points of its own for the field's response): 41 s on 16 vCPUs (AMD EPYC).", "pydefect, finite-size charge corrections, 99 runs: 2 to 3 s each on 4 vCPUs, summing to 3.8 min.", "Its runs, timed or not, include those on the perfect crystal, and any on an element, but not those behind its hull of competing phases."]}}